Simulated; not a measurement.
{"formula": "VF3", "space_group": "P2_1/c", "property": "Bader charges", "method": {"name": "r²SCAN+U (U = 1 eV on V), with Bader's analysis of the density", "program": "our DFT code", "known_error": "In our tests on over 100 crystals, our DFT code's and VASP's mean charges of an element differed by 0.01 e in the median, and by about 0.3 e at most, in perchlorates, where our DFT code's match a calculation with all the electrons."}, "notes": ["A Bader charge is not an oxidation state: in a salt it's usually smaller, and in an alloy it also counts how the atoms share the space.", "Our own script averages the atoms' charges, and gives any maximum of the density on a bond between two like atoms of a non-metal or metalloid to those atoms.", "The remaining notes are on the crystal's structure and ground state.", "In our tests on five chlorides and bromides, the gap in r²SCAN with a U was up to 1.5 eV too narrow. We have tested no fluoride, whose gap may be several eV too narrow.", "r²SCAN+U can choose the wrong magnetic order, or give one to a crystal that really has none.", "With a U, an order of the d orbitals can distort a crystal far more than it really does."], "structure": {"cell": {"a": 7.448, "b": 5.143, "c": 5.358, "beta": 90.32}, "sites": [["V", "2a", 0, 0, 0], ["V", "2b", 0.5, 0, 0], ["F", "4e", 0.049, 0.1859, 0.302], ["F", "4e", 0.2505, 0.5999, 0.4775], ["F", "4e", 0.4489, 0.1946, 0.311]], "relaxed_in": "r²SCAN+U (U = 1 eV on V)", "starting_structure": "a calculated one from the Materials Project"}, "values": {"mean_charges_e": {"V": 2.16, "F": -0.72}, "mean_basin_volumes_Å3": {"V": 7.8, "F": 14.3}}, "ground_state": {"method": "r²SCAN+U", "program": "our DFT code", "energy_above_hull_meV_per_atom": 0, "magnetic_order": "ferromagnetic"}, "notes_on_the_results": {"notes": ["The remaining notes are on the crystal's structure and ground state.", "The crystal's structure is within 0.1 Å of space group Pnma.", "The crystal's relaxation began in space group Pnma with 16 atoms in the primitive cell, and didn't keep that symmetry."]}, "run_times": {"this_property": ["Our DFT code, r²SCAN+U single point with Bader charges (16 atoms, 256 k-points, spin-polarised): 40 s on 16 vCPUs (AMD EPYC)."]}}